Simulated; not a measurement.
{"formula": "PtIn4", "space_group": "I4/mmm", "property": "Bader charges", "method": {"name": "r²SCAN, with Bader's analysis of the density", "program": "our DFT code", "known_error": "In our tests on over 100 crystals, our DFT code's and VASP's mean charges of an element differed by 0.01 e in the median, and by about 0.3 e at most, in perchlorates, where our DFT code's match a calculation with all the electrons."}, "notes": ["A Bader charge is not an oxidation state: in a salt it's usually smaller, and in an alloy it also counts how the atoms share the space.", "Our own script averages the atoms' charges, and gives any maximum of the density on a bond between two like atoms of a non-metal or metalloid to those atoms.", "Electrons between the atoms, as in an electride, count as an atom's unless the density has a maximum there.", "The values leave out spin–orbit coupling."], "caution": "The crystal's structure or ground state is in some doubt; see the notes after the results.", "structure": {"cell": {"a": 4.463, "c": 12.372}, "sites": [["Pt", "2a", 0, 0, 0], ["In", "8g", 0, 0.5, 0.1318]], "relaxed_in": "r²SCAN", "starting_structure": "a calculated one from the Alexandria database"}, "values": {"mean_charges_e": {"Pt": -1.28, "In": 0.32}, "mean_basin_volumes_Å3": {"Pt": 25.1, "In": 24.6}}, "ground_state": {"method": "r²SCAN", "program": "our DFT code", "energy_above_hull_meV_per_atom": 44, "magnetic_order": "none"}, "notes_on_the_results": {"notes": ["The remaining notes are on the crystal's structure and ground state.", "The crystal's relaxation began in space group Ccce with 10 atoms in the primitive cell, and ended within 0.03 Å of the higher symmetry of space group I4/mmm.", "The crystal lies 44 meV per atom above another structure of this formula, one from our own calculations in space group R-3m."]}, "run_times": {"this_property": ["Our DFT code, r²SCAN single point with Bader charges (5 atoms, 800 k-points): 13 s on 4 vCPUs (Intel Xeon)."]}}